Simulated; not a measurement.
{"formula": "CaMn7O12", "space_group": "Im-3", "property": "orbital make-up of the electronic states", "method": {"name": "r²SCAN+U (U = 1.7 eV on Mn), with Löwdin's projections of the states", "program": "our DFT code", "known_error": "In our tests on eleven compounds of Cr to Ni, VASP's U, which acts on other orbitals than our DFT code's, gave the d states 1 to 9 points more of the valence edge, in one made the lowest empty state another band's, and moved the d states' centre up by up to 0.4 eV and the anion's p down by up to 0.6 in the five where those were compared, while another choice of orbitals often changes a share by 10 to 60% of itself."}, "notes": ["Our DFT code projects the states on free atoms' orbitals, made orthogonal by Löwdin's method, and our own script averages over energy, so counts and shares are approximate.", "A shell's centre is the mean energy of the middle 80% of its filled states, over all its element's atoms, and its marks are the means around their 10% and 90% points. Its count includes its share of the bonds, so a formally empty shell has one too.", "What a shell has below the lowest energy that is counted, as in the 2s bands of N, O and F, is left out, so its count can be short.", "Energies are from the Fermi level, and states are counted down to −12 eV. A shell may have gaps between its marks, so its centre is a mean and needn't be a level. Weight in a distant band can pull a mark far out, and the centre too.", "The U lowers the filled states of the shell that it acts on and raises the empty ones, so these figures depend on its size.", "Densities of states are of both spins, and are converged to about 5%, except beside narrow peaks and in dips. Those at the Fermi level are averaged over about 0.1 eV, so beside a steep edge they take in its tail.", "The rest of the states lies in shells that aren't named, such as most elements' outer s, or in no orbital, as between the atoms. Most metals' empty p shells aren't projected on, so their neighbours' counts and shares take in part of that weight.", "The empty d shell of Ca is projected on for the shares, and not for the counts.", "The d shell of Ca is wide enough to take in part of the neighbours' states, so its weight at the Fermi level can be too high.", "The remaining notes are on the crystal's structure and ground state.", "r²SCAN+U can choose the wrong magnetic order, or give one to a crystal that really has none."], "caution": "The crystal's structure or ground state is in some doubt; see the notes after the results.", "values": {"filled_shells": {"Mn 3d": {"electrons_per_atom": 4.9, "centre_eV": -4.7, "lower_mark_eV": -6.9, "upper_mark_eV": -2.0}, "O 2p": {"electrons_per_atom": 5.1, "centre_eV": -4.38, "lower_mark_eV": -6.8, "upper_mark_eV": -2.1}}, "states_at_the_fermi_level_per_eV_per_atom": 0.12, "mean_states_per_eV_per_atom_in_ranges_from_the_fermi_level": {"−1.5 to 0 eV": 0.1, "−0.3 to 0 eV": 0.14, "0 to 0.3 eV": 0.12, "0 to 1.5 eV": 0.17}, "shares_at_the_fermi_level_percent": {"Mn 3d": 53, "O 2p": 39, "the rest": 8}, "states_at_the_fermi_level_per_eV_per_atom_of_its_element": {"Ca 3d": 0.005, "Mn 3d": 0.18, "O 2p": 0.079}}, "structure": {"cell": {"a": 7.388}, "sites": [["Ca", "2a", 0, 0, 0], ["Mn", "6b", 0, 0.5, 0.5], ["Mn", "8c", 0.25, 0.25, 0.25], ["O", "24g", 0, 0.1785, 0.3089]], "relaxed_in": "r²SCAN+U (U = 1.7 eV on Mn)", "starting_structure": "a measured one from the Crystallography Open Database"}, "ground_state": {"method": "r²SCAN+U", "program": "our DFT code", "energy_above_hull_meV_per_atom": 0, "magnetic_order": "ferromagnetic", "kind_of_order_is_decided_in_this_method": false}, "notes_on_the_results": {"notes": ["Within 1.5 eV of the Fermi level the density of states, per eV and atom and averaged over about 0.1 eV, is highest (0.33) at +1.40 eV. Unaveraged, it is under 0.002, as in a gap or a very light band, from about −1.47 to −1.02 eV.", "The remaining notes are on the crystal's structure and ground state.", "The crystal's relaxation began in space group R-3 with 20 atoms in the primitive cell, and ended within 0.03 Å of the higher symmetry of space group Im-3.", "The Mn ions lie on a symmetry axis and, by a rough count from the net moment, may have their d level partly filled, and no run started from a Jahn–Teller distortion that alternates from ion to ion. So r²SCAN+U could have missed a gap that needs such a distortion, or an order of the orbitals or charges.", "The electrons with a U may settle in several states, and this is the lowest that a search found in this cell.", "The ground state's Fermi level lies about 1.0 eV above a gap of about 0.5 eV, with 3 electrons between them for every 20 atoms.", "The crystal comes out as a metal with its U, which suits insulators: a U favours moments, and an order of charges or orbitals that would open a gap can be missed."]}, "run_times": {"this_property": ["Our DFT code, r²SCAN+U single point with density of states, 2 runs (20 atoms, 7×7×7 k-mesh, 13×13×13 k-mesh for the density of states, spin-polarised): 1.8 min each on 16 vCPUs (AMD EPYC).", "Of these, the runs added for the analysis of the shells (methods run: r²SCAN+U) used 29 vCPU-minutes.", "Of these, the runs added for the analysis of the Fermi level (methods run: r²SCAN+U) used 29 vCPU-minutes.", "A calculation may also rest on runs that weren't added for it."]}}